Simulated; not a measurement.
{"formula": "Cs3NaOs2O9", "space_group": "P6_3/mmc", "property": "refractive index and optical absorption", "method": {"name": "r²SCAN by independent particles, moved to HSE06's gap, without excitons, local fields, phonons or spin–orbit coupling", "program": "dft", "known_error": "We have no test on magnets, and in our tests on 54 other crystals with direct gaps over 1.2 eV, it missed the refractive index measured below the gap by 3% on average."}, "notes": ["Spin–orbit coupling, which is left out, may change the gap and this spectrum.", "The onsets share the error of HSE06's gap. In our one test on a magnet of a 4d or 5d metal HSE06's gap was about 2 eV wider than the measured one, and in 44 magnetic insulators of 3d metals it missed by 0.7 eV on average.", "The remaining notes are on the crystal's structure and ground state.", "The ground state's band edges weren't searched for again with spin–orbit coupling, so its gap with that may be too wide. The ground state's two gaps alone don't show whether spin–orbit coupling has inverted the bands.", "The magnetic orders were compared without spin–orbit coupling, which is strong on Os, and can change which is lowest.", "r²SCAN can choose the wrong magnetic order, or give one to a crystal that really has none."], "caution": "Some of these results are doubtful; see the notes after them.", "structure": {"cell": {"a": 6.352, "c": 14.644}, "sites": [["Cs", "2b", 0, 0, 0.25], ["Cs", "4f", "1/3", "2/3", 0.1018], ["Na", "2a", 0, 0, 0], ["Os", "4f", "1/3", "2/3", 0.652], ["O", "6h", 0.5397, 0.0794, 0.25], ["O", "12k", 0.1908, 0.3816, 0.5925]], "relaxed_in": "r²SCAN", "starting_structure": "a guess, made by putting other elements into another crystal's structure, and relaxing or resizing it with learned potentials"}, "values": {"refractive_index_at_long_wavelengths": 2.63, "electronic_permittivity": 7.24, "refractive_index_at_589_nm": 1.56, "refractive_index_at_589_nm_by_polarisation": {"across c": 2.23, "along c": 0.22}, "birefringence_at_long_wavelengths": 1.194, "birefringence_at_589_nm": 2.032, "abbe_number": null, "onset_of_direct_absorption_at_1_per_μm_eV": 0.91, "onset_above_band_gap_eV": 0.0, "onset_of_direct_absorption_at_10_per_μm_eV": 1.0, "direct_absorption_at_589_nm_per_μm": 5.8, "efficiency_of_an_ideal_solar_cell_0.5_μm_thick_by_direct_absorption_percent": 24.2}, "ground_state": {"method": "r²SCAN", "program": "dft", "energy_above_hull_meV_per_atom": 0, "magnetic_order": "antiferromagnetic"}, "notes_on_the_results": {"notes": ["Every transition is moved up by 0.67 eV, which makes the least direct gap 0.91 eV, as in HSE06. That is also its band gap.", "The transition across r²SCAN's least direct gap is forbidden or nearly so: its Kane energy 2|p|²/m is under 0.01 eV. No transition at that point up to 3.0 eV higher has a mean Kane energy of 1 eV. But absorption is strong just above that gap, so the transition across the least direct gap doesn't describe the edge.", "The polarisations' onsets lie close together: their spread, from where one reaches 1 per μm to where all do, is 0.07 eV.", "Up to 8 eV, the mean ε₂, smoothed by 0.1 eV, has 5 peaks, of which the lowest in energy and the most prominent are 13 at 1.4 eV, 5.8 at 4.4 eV, 5.6 at 4.8 eV and 4.1 at 8.0 eV.", "Light of 589 nm lies above the direct gap, so the index there is the real part of a complex one, which we haven't tested and which can change fast with the wavelength. The mean index rises by 0.6018 from 656 to 486 nm, for an Abbe number of 0.9, which doesn't count, since the crystal absorbs at or near those wavelengths.", "The mean indices, the absorption, its onsets and the efficiency are from n and k averaged over the three principal polarisations, whose permittivities are the eigenvalues of the complex tensor. The electronic permittivity is the mean of those eigenvalues in the static limit, and so needn't be the mean index squared. At 589 nm the three polarisations have indices of 0.22, 2.21 and 2.25, and coefficients 4πk/λ of 17, 0.05 and 0.35 per μm. The calculated state has less symmetry than the space group, so the principal polarisations aren't those that the space group singles out, and this spectrum is that of one domain. A figure across c is from ε averaged over that plane. Where the polarisations differ much, a real film or powder can be far from their mean, depending on its grains' size and orientation. Strong transitions at lower photon energies push at least one polarisation's ε₁ near or below zero there. Local fields and those transitions' lifetimes would move and weaken that resonance, so the values at this wavelength are only rough.", "Sunlight (AM1.5G) offers 52.1 mA/cm² above the band gap of 0.91 eV, of which a film 500 nm thick on a mirror, with no reflection at its front, absorbs 42.8. With only the radiative loss of a perfect absorber with that gap, a film's efficiency would be 24.2%. That is as uncertain as the absorption near the edge.", "At photon energies where a polarisation has a negative ε₁ and an ε₂ under 0.05, it reflects light and hardly absorbs it, so its k counts as zero in the absorption, the onsets and the efficiency. That holds for a uniform film, and for these smeared lines, which have no far tails. Lines with tails could absorb much of that light, and so could a film of very fine grains, unless all three ε₁ are negative. Counting that k would raise the efficiency from 24.2 to 25.5%. Part of the solar current comes from photon energies at which a polarisation has a negative ε₁, and a flat face would reflect over 90% of its light. Leaving those k out would lower the efficiency from 24.2 to 21.1%.", "The shift exceeds the gap that it corrects, so the strength of the absorption near the edge is uncertain. Where that absorption is strong, the index is uncertain too, even at long wavelengths. In a magnet one shift for all transitions is crude, and those within an ion's own shell, which colour many such crystals, are missing. If p, d or f levels of Os form a band edge, spin–orbit coupling mixes them, which can brighten a weak or forbidden transition, though not one that parity forbids.", "The order of its spins splits polarisations that the given structure makes alike, so the spread of the onsets is unsure, and the birefringence may owe something to that order.", "HSE06 can hold up moments and open a false gap in a compound of a 4d or 5d metal that is really a metal, as many ruthenates and molybdates are.", "The remaining notes are on the crystal's structure and ground state.", "Without a U, the gap in r²SCAN of a compound with moments on an open d shell can be several times too narrow."]}, "run_times": {"this_property": ["HSE06 single point with band energies, 3 runs (60 atoms, 6 k-points, spin-polarised): from 2.9 min (bands at 6 k-points) to 7.5 min (bands at 5 k-points) on 32 vCPUs (Intel Xeon), summing to 13 min.", "PBEsol+U single point, 5 runs (60 atoms, 4 k-points, spin-polarised): 30 to 45 s each on 4 vCPUs (Intel Xeon), summing to 2.9 min.", "PBEsol+U search for the lowest filling of the orbitals (60 atoms, 4 k-points, spin-polarised, light settings): 2.9 min on 16 vCPUs (Intel Xeon).", "r²SCAN single point with independent-particle optics (60 atoms, 54 k-points, 488 bands, k·p interpolation between the k-points, spin-polarised): 5.7 min on 16 vCPUs (Intel Xeon).", "r²SCAN single point with independent-particle optics (60 atoms, 54 k-points, 1 k-point for the optics, 110 empty bands, spin-polarised): 3.9 min on 16 vCPUs (Intel Xeon).", "Together these used 11 vCPU-hours."]}}